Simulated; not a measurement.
{"formula": "Pd4AuIn", "space_group": "C2/m", "property": "Bader charges", "method": {"name": "r²SCAN, with Bader's analysis of the density", "program": "our DFT code", "known_error": "In our tests on over 100 crystals, our DFT code's and VASP's mean charges of an element differed by 0.01 e in the median, and by about 0.3 e at most, in perchlorates, where our DFT code's match a calculation with all the electrons."}, "notes": ["Sites are numbered by element in the order of the structure's list, and are given only where an element's atoms differ by 0.05 e or more.", "A Bader charge is not an oxidation state: in a salt it's usually smaller, and in an alloy it also counts how the atoms share the space.", "Our own script averages the atoms' charges, and gives any maximum of the density on a bond between two like atoms of a non-metal or metalloid to those atoms.", "Electrons between the atoms, as in an electride, count as an atom's unless the density has a maximum there.", "The values leave out spin–orbit coupling."], "values": {"mean_charges_e": {"Pd": -0.15, "Au": -0.27, "In": 0.89}, "charges_of_unlike_sites_e": {"Pd1": -0.12, "Pd2": -0.19}, "mean_basin_volumes_Å3": {"Pd": 16.0, "Au": 17.9, "In": 14.4}}, "structure": {"cell": {"a": 8.897, "b": 3.942, "c": 5.772, "beta": 108.14}, "sites": [["Pd", "4i", 0.3328, 0, 0.1676], ["Pd", "4i", 0.3346, 0, 0.6667], ["Au", "2a", 0, 0, 0], ["In", "2c", 0, 0, 0.5]], "relaxed_in": "r²SCAN", "starting_structure": "a calculated one from the Alexandria database"}, "ground_state": {"method": "r²SCAN", "program": "our DFT code", "energy_above_hull_meV_per_atom": 18, "magnetic_order": "none"}, "run_times": {"this_property": ["Our DFT code, r²SCAN single point with Bader charges (6 atoms, 972 k-points): 37 s on 4 vCPUs (AMD EPYC)."]}}